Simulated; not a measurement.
{"formula": "Yb3GeO", "space_group": "Pnma", "property": "relaxed structure and formation energy", "method": {"name": "r²SCAN", "program": "our DFT code", "known_error": "On compounds other than oxides and halides in our tests, it missed measured formation enthalpies by 0.06 eV per atom and volumes by 1.6% on average. Its competing phases and elements may have used any of our builds. Put on one zero, their energies agreed within 0.13 meV per atom in nine of ten, but about one magnetic run in fifty ended in another state."}, "notes": ["The hull is built from a list of measured and predicted phases of these elements, in the same method. Most of those were relaxed by a learned potential and then loosely by DFT, which in a few left the potential's cell as it was.", "A label such as Yb1 counts that element's sites, in the structure's order.", "The formation energy is relative to fcc Yb, diamond Ge and O₂ molecules.", "r²SCAN binds trivalent Yb too weakly, by about 0.6 eV for each Yb atom beyond its usual error, and divalent YbCl₂ by 0.4, in our tests against measurement."], "caution": "Some of these results are doubtful; see the notes after them.", "values": {"formation_energy_eV_per_atom": -1.717, "energy_above_hull_meV_per_atom": 0, "cohesive_energy_eV_per_atom": 4.28, "band_gap_eV": 0.0, "states_at_fermi_level_per_eV_per_atom": 0.29, "unenhanced_sommerfeld_coefficient_mJ_per_K2_per_mol_of_atoms": 0.69, "density_g_per_cm3": 9.94, "volume_Å3_per_atom": 20.31, "magnetic_order": "none", "formation_energy_with_spin_orbit_eV_per_atom": -1.704, "band_gap_with_spin_orbit_eV": 0.0, "states_at_fermi_level_with_spin_orbit_per_eV_per_atom": null, "dimensions_of_bonding": 3, "is_polar": false, "nearest_neighbours_Å": {"Yb–O": 2.36, "Yb–Ge": 2.95}, "neighbours": {"Yb1": "2 O at 2.37 Å (165° apart), 4 Ge (2 at 3.02 to 3.10 and 2 at 3.53 to 3.55 Å) and 8 Yb (2 at 3.34, 4 at 3.35 and 2 at 3.36 Å)", "Yb2": "2 O at 2.36 Å (159° apart), 3 Ge (1 at 2.95, 1 at 3.19 and 1 at 3.30 Å) and 8 Yb (3 at 3.34, 4 at 3.35 and 1 at 3.36 Å) [1 more Ge at 3.84 Å]", "Ge": "10 Yb at 2.95 to 3.55 Å [2 more Yb at 3.84 Å]", "O": "6 Yb (4 at 2.36 and 2 at 2.37 Å) [OYb₆ octahedron]"}, "lowest_mixture_of_other_formulas": [{"formula": "Yb2Ge", "space_group": "Pnma", "share_of_atoms": 0.6, "formation_energy_eV_per_atom": -0.725, "structure_is_from": "the Materials Project"}, {"formula": "YbO", "space_group": "Fm-3m", "share_of_atoms": 0.4, "formation_energy_eV_per_atom": -3.176, "structure_is_from": "the Materials Project"}], "energy_above_that_mixture_meV_per_atom": -12}, "measured": ["Measured: volume 21.44 Å³/atom (diffraction)."], "structure": {"cell": {"a": 6.594, "b": 9.401, "c": 6.554}, "sites": [["Yb", "4c", 0.0056, 0.25, 0.048], ["Yb", "8d", 0.2108, 0.0244, 0.7105], ["Ge", "4c", 0.4731, 0.25, 0.993], ["O", "4a", 0, 0, 0]], "relaxed_in": "r²SCAN", "before_relaxation": {"source": "a calculated one from the Materials Project", "space_group": "Pnma", "cell": {"a": 6.581, "b": 9.327, "c": 6.593}, "sites": [["Yb", "4c", 0.0033, 0.25, 0.041], ["Yb", "8d", 0.2272, 0.0209, 0.7272], ["Ge", "4c", 0.4877, 0.25, 0.9977], ["O", "4a", 0, 0, 0]]}}, "notes_on_the_results": {"notes": ["DFT reaches this structure both by itself and after a learned potential has taken the relaxation's first steps. No distortion of lower symmetry was looked for, except any that an order of spins or orbitals brings, so the crystal may be unstable against one.", "The values with spin–orbit coupling rest on a further run, with no atom moved. All the others leave it out. In our tests on six compounds, our DFT code and VASP differed by 0.01 eV per atom on average in the coupling's effect on the formation energy. The states vary steeply with energy near the Fermi level, so their average can be far from the density at that level itself.", "The states at the Fermi level are averaged over about 0.1 eV. Its bands overlap so little that this average may be what gives it most of them, so they and the Sommerfeld coefficient are only rough.", "Another structure of this formula, one built by analogy in space group Imma, lies 6 meV per atom above the crystal.", "The relaxed crystal is itself among the listed phases, one from the Materials Project, and the Materials Project or the COD lists a sample in its space group.", "No lower state came from starting with parallel spins.", "It has no gap, as the valence and conduction bands overlap, by at least 0.20 eV. r²SCAN puts ytterbium's filled 4f states too high, which often closes a gap. In that functional the crystal's electrons nearly fill whole bands, so the real one may well be a semiconductor.", "With spin–orbit coupling it has no gap, as the valence and conduction bands overlap by at least 0.07 eV. Without it there is none, as they overlap by at least 0.20 eV. The two overlaps come from different k-points, so a change in them needn't all be the coupling's."]}, "run_times": {"relaxation_and_ground_state": ["Our DFT code, r²SCAN single point, 3 runs (20 atoms): from 31 s (90 k-points, light settings) to 49 s (24 k-points, spin-polarised) on 4 vCPUs (AMD EPYC), summing to 2.0 min.", "Our DFT code, r²SCAN single point, 3 runs (20 atoms): from 20 s (90 k-points, spin-polarised, light settings) to 24 s (216 k-points) on 16 vCPUs (AMD EPYC), summing to 64 s.", "Our DFT code, r²SCAN relaxation, 3 runs (20 atoms): from 14 s (96 k-points, 2 steps) to 33 s (90 k-points, 6 steps) on 16 vCPUs (AMD EPYC), summing to 71 s.", "Our DFT code, r²SCAN single point with band energies, 4 runs (20 atoms, 120 k-points): from 23 s (bands at 28 k-points) to 65 s (bands at 356 k-points) on 16 vCPUs (AMD EPYC), summing to 2.5 min.", "Our DFT code, r²SCAN single point with density of states (20 atoms, 75 k-points, 600-point k-mesh for the density of states): 24 s on 16 vCPUs (AMD EPYC).", "Our DFT code, r²SCAN+SOC single point with density of states (20 atoms, 75 k-points, 600-point k-mesh for the density of states): 2.3 min on 16 vCPUs (AMD EPYC).", "Our DFT code, r²SCAN+SOC single point with band energies (20 atoms, 75 k-points, bands at 15 k-points): 42 s on 16 vCPUs (AMD EPYC).", "Together these used 2.3 vCPU-hours."]}}